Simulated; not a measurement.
{"formula": "Zr4Zn3", "space_group": "I4/mmm", "property": "orbital make-up of the electronic states", "method": {"name": "r²SCAN, with Löwdin's projections of the states", "program": "our DFT code", "known_error": "In our tests on 61 crystals, our DFT code and VASP agreed within 0.05 eV on a centre and 1 point on a share nine times in ten, but another choice of orbitals often changes a share by 10 to 60% of itself, and typically moves a centre by 0.1 eV, or by 0.3 for an early metal's d and 0.7 for a metal's p."}, "notes": ["Our DFT code projects the states on free atoms' orbitals, made orthogonal by Löwdin's method, and our own script averages over energy, so counts and shares are approximate.", "A shell's centre is the mean energy of the middle 80% of its filled states, over all its element's atoms, and its marks are the means around their 10% and 90% points. Its count includes its share of the bonds, so a formally empty shell has one too.", "In our tests against measurement (in arXiv:1505.05245 and arXiv:2007.11150), r²SCAN put the d states of Zn and Cd 1.6 to 3.2 eV too high.", "Energies are from the Fermi level, and states are counted down to −17 eV. A shell may have gaps between its marks, so its centre is a mean and needn't be a level. Weight in a distant band can pull a mark far out, and the centre too.", "Densities of states are of both spins, and are converged to about 5%, except beside narrow peaks and in dips. Those at the Fermi level are averaged over about 0.1 eV, so beside a steep edge they take in its tail.", "The rest of the states lies in shells that aren't named, such as most elements' outer s, or in no orbital, as between the atoms. Most metals' empty p shells aren't projected on, so their neighbours' counts and shares take in part of that weight."], "caution": "The crystal's structure or ground state is in some doubt; see the notes after the results.", "values": {"filled_shells": {"Zr 4d": {"electrons_per_atom": 3.3, "centre_eV": -1.54, "lower_mark_eV": -3.7, "upper_mark_eV": -0.4}, "Zn 3d": {"electrons_per_atom": 9.9, "centre_eV": -7.42, "lower_mark_eV": -7.9, "upper_mark_eV": -7.1}}, "states_at_the_fermi_level_per_eV_per_atom": 0.74, "mean_states_per_eV_per_atom_in_ranges_from_the_fermi_level": {"−1.5 to 0 eV": 0.86, "−0.3 to 0 eV": 0.72, "0 to 0.3 eV": 0.78, "0 to 1.5 eV": 0.72}, "shares_at_the_fermi_level_percent": {"Zr 4d": 80, "Zn 3d": 1, "the rest": 19}, "states_at_the_fermi_level_per_eV_per_atom_of_its_element": {"Zr 4d": 1.04, "Zn 3d": 0.012}}, "structure": {"cell": {"a": 3.13, "c": 27.667}, "sites": [["Zr", "4e", 0, 0, 0.1523], ["Zr", "4e", 0, 0, 0.4308], ["Zn", "2a", 0, 0, 0], ["Zn", "4e", 0, 0, 0.2754]], "relaxed_in": "r²SCAN", "starting_structure": "a calculated one from the Alexandria database"}, "ground_state": {"method": "r²SCAN", "program": "our DFT code", "energy_above_hull_meV_per_atom": 97, "magnetic_order": "ferromagnetic", "kind_of_order_is_decided_in_this_method": false}, "notes_on_the_results": {"notes": ["Within 1.5 eV of the Fermi level the density of states, per eV and atom and averaged over about 0.1 eV, is highest (1.28) at −1.10 eV. It stays above half of that from −2.38 to −0.58 eV, which reaches beyond those 1.5 eV. Within 1.5 eV of the Fermi level it is lowest (0.52) at +1.25 eV.", "The remaining notes are on the crystal's structure and ground state.", "Another structure of this formula, one from Alexandria in space group P6/mmm, lies 78 meV per atom below the crystal.", "The magnetic order is undecided, since the lowest states are too close to rank with confidence. DFT often gives a metal weak moments that the real one lacks, so this one's may not be real."]}, "run_times": {"this_property": ["Our DFT code, r²SCAN single point with density of states (7 atoms, 11×11×11 k-mesh, 21×21×21 k-mesh for the density of states, spin-polarised): 37 s on 16 vCPUs (AMD EPYC)."]}}